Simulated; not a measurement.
{"formula": "MgAs2Te4", "space_group": "R-3m", "property": "large polarons", "method": {"name": "r²SCAN+rVV10, by Fröhlich's model and Feynman's solution of it, from the band masses, the Born charges and the vibrations at Γ, with the response to a field in r²SCAN", "program": "dft", "known_error": "In our tests on six simple semiconductors and halides, the electrons' coupling lay within 20% of the value that follows from measurements in five (listed by Devreese, arXiv:cond-mat/0004497) and was half of it in CuCl (whose measured phonon we took from memory), and holes, edges of d or f bands and compounds of Pb, Bi or Po weren't tested."}, "notes": ["Spin–orbit coupling is left out. Where an edge is made of the levels of As or Te, other than s levels, it can change that carrier's mass severalfold, and the other values change with the mass.", "Masses are in electron masses, at the polar phonons' energy from each band edge, and α is the Fröhlich coupling. The model leaves out short-range forces, which can trap a carrier whatever its α.", "Here k is in the reciprocal vectors of the cell that is given.", "The remaining notes are on the crystal's structure and ground state.", "Without spin–orbit coupling, a narrow gap in r²SCAN+rVV10 of a compound of Sb, Te, Hg or Tl can be too wide as well as too narrow."], "caution": "Some of these results are doubtful; see the notes after them.", "structure": {"cell": {"a": 4.106, "c": 40.143}, "sites": [["Mg", "3a", 0, 0, 0], ["As", "6c", 0, 0, 0.423], ["Te", "6c", 0, 0, 0.1276], ["Te", "6c", 0, 0, 0.2904]], "relaxed_in": "r²SCAN+rVV10", "starting_structure": "a calculated one from the Alexandria database"}, "values": {"electron_frohlich_coupling": null, "electron_polaron_binding_meV": null, "electron_polaron_mass_m_e": null, "hole_frohlich_coupling": 0.886, "hole_polaron_binding_meV": 17, "hole_polaron_mass_m_e": 0.9, "mean_longitudinal_polar_phonon_meV": 20}, "ground_state": {"method": "r²SCAN+rVV10", "program": "dft", "energy_above_hull_meV_per_atom": 55, "magnetic_order": "none"}, "notes_on_the_results": {"notes": ["ε∞ is 23.61 and ε₀ is 126, and 1/ε∞ − 1/ε₀, as a mean over directions, is 0.0333. The longitudinal polar modes that screen most lie between 11 and 31 meV.", "Electrons, at a point near k = (0, 0.45, 0.03): the conductivity mass is 0.23, and α uses ⟨√m⟩² = 0.25. Summed over the polar modes, α is 0.45, and with a mean phonon of 20 meV the length √(ħ/2mω) is 27.8 Å. The polaron is bound by 8.8 meV, and its mass is 0.25. With the band's anisotropy, the coupling is taken to add to the polaron's mass as α = 0.50 would in a round band. By direction and band, the masses run from about 0.14 to 0.54 or more, so one mass stands for them only roughly. None of these numbers for the electrons counts as a value, since in r²SCAN+rVV10 another valley at a point near k = (0, 0.16, 0.86), or a flat stretch of the band, lies within 0.05 eV of their edge, and the model leaves that out.", "Holes, at a point near k = (0.02, 0.07, 1.22): the conductivity mass is 0.71, and α uses ⟨√m⟩² = 0.98. Summed over the polar modes, α is 0.89, and with a mean phonon of 19 meV the length √(ħ/2mω) is 14.2 Å. The polaron is bound by 17.4 meV, and its mass is 0.90. With the band's anisotropy, the coupling is taken to add to the polaron's mass as α = 1.30 would in a round band. By direction and band, the masses run from about 0.27 to 3.3 or more, so one mass stands for them only roughly.", "With so narrow a calculated gap, ε∞ and a light band's mass can be far off, and the polarons' values with them."]}, "run_times": {"this_property": ["r²SCAN+rVV10 finite-difference Γ-point phonons with their ground state (7 atoms, 128 k-points): 23 s on 16 vCPUs (AMD EPYC).", "r²SCAN DFPT permittivity and Born charges with their ground state (7 atoms, 128 k-points, 432-point k-mesh for the density and further k-points of its own for the field's response): 34 s on 16 vCPUs (AMD EPYC).", "r²SCAN+rVV10 single point with band energies, 2 runs (7 atoms, 128 k-points): 13 s (bands at 197 k-points) and 13 s (bands at 393 k-points) on 16 vCPUs (Intel Xeon).", "r²SCAN+rVV10 single point with band energies, 5 runs (7 atoms, 128 k-points): from 8 s (bands at 1 k-point) to 14 s (bands at 30 k-points) on 4 vCPUs (Intel Xeon), summing to 61 s.", "Together these used 26 vCPU-minutes."]}}